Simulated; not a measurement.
{"formula": "C16H8Br2F4N2", "space_group": "P-1", "property": "effective masses", "method": {"name": "r²SCAN+rVV10 without spin–orbit coupling or phonons, as the bare bands' conductivity masses, averaged over each edge's carriers at 300 K", "program": "The DFT code and BoltzTraP2 26.3.1"}, "notes": ["A carrier's mass is the harmonic mean over directions.", "The distance to the next band is the least at one k-point, among the states within 0.1 eV of the edge.", "A density-of-states mass gives the effective density of states at 300 K, and can lie under the conductivity mass where a band isn't parabolic.", "Coordinates of k are in the reciprocal axes of the conventional cell.", "The remaining notes are on the crystal's structure and ground state.", "In a crystal of molecules, the gap in r²SCAN+rVV10 was typically 35 to 45% narrower than by G₀W₀ in our tests."], "values": {"electron_mass_mₑ": 9.4, "electron_masses_by_direction_mₑ": {"at 15° from [111]": 6.2, "at 8° from [01−1]": 8.4, "at 12° from a": 25}, "electron_density_of_states_mass_mₑ": 8.0, "effective_density_of_conduction_states_at_300_K_per_cm3": 5.7e+20, "conduction_bottom_at": "Γ", "distance_to_the_next_conduction_band_eV": 0.4, "hole_mass_mₑ": 3.8, "hole_masses_by_direction_mₑ": {"at 16° from c": 2.3, "at 10° from a": 3.4, "at 4° from the normal to the ac plane": 17}, "hole_density_of_states_mass_mₑ": 5.3, "effective_density_of_valence_states_at_300_K_per_cm3": 3.1e+20, "valence_top_at": "zone-boundary point k = (0, 0, 0.5)", "distance_to_the_next_valence_band_eV": 0.03}, "structure": {"cell": {"a": 6.712, "b": 7.54, "c": 8.591, "alpha": 108.36, "beta": 96.68, "gamma": 108.71}, "sites": [["C", "2i", 0.004, 0.095, 0.3865], ["C", "2i", 0.1074, 0.1117, 0.6676], ["C", "2i", 0.1126, 0.2093, 0.5547], ["C", "2i", 0.2548, 0.6718, 0.1502], ["C", "2i", 0.2634, 0.8059, 0.0691], ["C", "2i", 0.3468, 0.7477, 0.3222], ["C", "2i", 0.3691, 0.0113, 0.1643], ["C", "2i", 0.4497, 0.9564, 0.408], ["H", "2i", 0.1781, 0.5102, 0.0806], ["H", "2i", 0.1928, 0.7541, 0.9354], ["H", "2i", 0.3417, 0.6486, 0.3902], ["H", "2i", 0.3796, 0.1207, 0.1049], ["N", "2i", 0.4625, 0.0863, 0.3289], ["Br", "2i", 0.2681, 0.4869, 0.6224], ["F", "2i", 0.0078, 0.1821, 0.2732], ["F", "2i", 0.2107, 0.2148, 0.8301]], "relaxed_in": "r²SCAN+rVV10", "starting_structure": "a measured one from the Crystallography Open Database"}, "ground_state": {"method": "r²SCAN+rVV10", "program": "dft", "energy_above_hull_meV_per_atom": 350, "magnetic_order": "none"}, "notes_on_the_results": {"on_the_method": {"known_error": "We have no test on crystals of molecules or on bands as narrow as its electrons' and holes', whose masses depend strongly on the functional, and whose real carriers often hop as small polarons."}}, "run_times": {"this_property": ["r²SCAN+rVV10 single point with band energies, 4 runs (32 atoms, 36 k-points): from 15 s (bands at 76 k-points) to 24 s (bands at 320 k-points) on 16 vCPUs (AMD EPYC), summing to 76 s.", "BoltzTraP2, band interpolation and Boltzmann transport (32 atoms, 6 bands, 333 irreducible k-points): 4 s on 4 vCPUs (Intel Xeon).", "Together these used 21 vCPU-minutes."]}}